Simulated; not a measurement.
{"formula": "NdBi2O4Br", "space_group": "P4/mmm", "property": "point defect", "of": {"defect": "Bi on Nd's site"}, "method": {"name": "HSE06 supercell at one k-point, with the atoms held where r²SCAN left them after a search in PBEsol, and corrected for its size", "program": "VASP 6.6.1, with our DFT code for the band gap and the permittivities, and pydefect 0.10.1 for the correction"}, "notes": ["Charges from +2 to 0 were calculated, in a supercell of 64 atoms whose images lie 11.2 Å apart. There, at one mean-value k-point, away from Γ, VASP relaxed nine defect structures with PBEsol, and then, with r²SCAN, the best at each charge that the defect held. A relaxation stops, often at its first step in the second functional, once it is predicted to gain under 4 meV more in the first or 8 meV in the second, and that gain is counted. One that runs out of steps may have up to 50 meV left. The size correction (after Kumagai and Oba) uses a static permittivity of 15 to 35 by axis.", "Only the nearest neighbours are listed, so longer bonds may be left out.", "The remaining notes are on the crystal's structure and ground state.", "Nd is calculated as trivalent, with its 4f electrons held in the core, so their moment and levels are left out. Its PAW file is pslibrary's, regenerated with an added f projector that was set by agreement with VASP.", "The gap in r²SCAN is typically 20 to 30% too narrow, by our tests.", "With spin–orbit coupling a gap in r²SCAN is usually too narrow, so it needn't be nearer the real one than the gap without.", "The ground state's values with spin–orbit coupling are our DFT code's without it, plus the changes that VASP finds in r²SCAN, since our DFT code can't add it with our PAW files that hold 4f electrons in the core."], "caution": "Some of these results are doubtful; see the notes after them.", "structure": {"cell": {"a": 3.945, "c": 9.344}, "sites": [["Nd", "1a", 0, 0, 0], ["Bi", "2h", 0.5, 0.5, 0.272], ["O", "4i", 0, 0.5, 0.1571], ["Br", "1b", 0, 0, 0.5]], "relaxed_in": "r²SCAN", "starting_structure": "a measured one from the Crystallography Open Database"}, "values": {"host_band_gap_eV": 2.14, "stable_charges": [2, 0], "further_charges_may_be_stable": true, "transition_levels": [{"charges": "+2/0", "above_valence_band_eV": 0.46, "below_conduction_band_eV": 1.68}]}, "ground_state": {"method": "r²SCAN", "program": "our DFT code", "energy_above_hull_meV_per_atom": 0, "magnetic_order_without_4f_moments": "none"}, "notes_on_the_results": {"notes": ["VASP then ran HSE06 on three of the defect's structures and on the perfect cell, with the atoms held. Those are the states that were stable in r²SCAN or might become so, and the hybrid hasn't tested any other charge. The valence-band top is the perfect cell's highest level, moved by r²SCAN's step from its k-point to the true top, and the gap of 2.1 eV is HSE06's by our DFT code. These values leave out spin–orbit coupling, which narrows the ground state's gap by 0.17 eV. The 4f electrons of Nd are held in the core, so any band edge, level or trapping that they would bring is left out.", "As the Fermi level rises through the gap, the defect's charge goes from +2 to 0. (+2/0) lies 0.46 eV above the valence-band top and 1.68 eV below the conduction-band bottom. It takes more than one electron at once, but there the charge +1 lies 0.02 eV higher, so near that a negative U isn't shown. No negative state was found to be stable in the gap.", "Counting from the valence-band top, the study from r²SCAN's energies, in the same gap, has (+2/+1) at 0.59 eV; (+1/0) at 0.64 eV.", "At a charge of +2, it has 8 O at 2.31 Å, where Nd had 8 O at 2.46 Å. At a charge of 0, it has 8 O at 2.47 Å, where Nd had 8 O at 2.46 Å.", "No run was made at a negative charge, since the search stops where PBEsol shows no level of the defect's own for more electrons, so such a state isn't ruled out.", "The remaining notes are on the crystal's structure and ground state.", "The ground state's band edges weren't searched for again with spin–orbit coupling, so its gap with that may be too wide."], "on_the_method": {"known_error": "This sort of defect wasn't checked systematically, but donors' levels deeper than 0.1 eV were 0.3 eV from measured ones on average, and anion vacancies' 0.5 eV."}}, "run_times": {"this_property": ["Our DFT code, r²SCAN single point, 2 runs (8 atoms): 5 s (64 k-points) and 6 s (256 k-points) on 4 vCPUs (Intel Xeon).", "Our DFT code, HSE06 single point with band energies (8 atoms, 64 k-points, bands at 1 k-point): 20 s on 16 vCPUs (Intel Xeon).", "Our DFT code, r²SCAN single point with band energies (8 atoms, 128 k-points, bands at 4 k-points): 5 s on 4 vCPUs (AMD EPYC).", "Our DFT code, r²SCAN DFPT Γ-point phonons, permittivity and Born charges with their ground state (8 atoms, 100 k-points, 400-point k-mesh for the field's response in a reduced basis, 1,176-point k-mesh for the sum of the electric susceptibility): 61 s on 16 vCPUs (AMD EPYC).", "pydefect, finite-size charge corrections, 9 runs: 2 to 3 s each on 4 vCPUs (Intel Xeon), summing to 20 s.", "Its runs, timed or not, include those on the perfect crystal, and the semilocal search for the defect's structures."]}}